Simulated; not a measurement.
{"formula": "HgCoPu2O8", "space_group": "Cmmm", "property": "relaxed structure and formation energy", "method": {"name": "r²SCAN+U (U = 2.3 eV on Co and 1 eV on Pu)", "program": "dft", "known_error": "On 18 oxides and halides of Np and Pu in our tests, each left out of the fit of its elements' energies, it missed measured formation enthalpies by 0.04 eV per atom on average, but, partly against estimated enthalpies, it put some halides 0.05 to 0.27 too low."}, "notes": ["A learned potential took the relaxation's first steps, and DFT finished it. No distortion of lower symmetry was looked for, except any that an order of spins or orbitals brings, so the crystal may be unstable against one.", "The values with spin–orbit coupling rest on a further run, with no atom moved and the spins started along c. All the others leave it out.", "The hull is built from a list of measured and predicted phases of these elements, in the same method. Most of those were relaxed by a learned potential and then loosely by DFT, which in a few left the potential's cell as it was.", "The energies of the metals with a U, and of O₂, F₂ and Cl₂, each have a shift that is fitted to measured formation enthalpies.", "The density takes Pu's mass number as 244.", "A label such as O1 counts that element's sites, in the structure's order.", "Our list of phases has no other structure of this formula, so none was compared.", "The moments on plutonium are the spins alone, without the orbital moment, which opposes the spin and is usually as large or larger. The real moments on plutonium, and their order, may be quite different, or they may vanish.", "Plutonium has no stable isotope, so this crystal is radioactive.", "Its gap is called direct or indirect in the zone of the magnetic cell, which is twice as large as the crystal's primitive cell and folds its bands.", "The formation energy isn't corrected for spin–orbit coupling.", "In our tests on oxides, the gap in r²SCAN with a U missed measured ones by 0.5 eV on average, and was about as often too wide as too narrow.", "r²SCAN+U can choose the wrong magnetic order, or give one to a crystal that really has none."], "caution": "Some of these results are doubtful; see the notes after them.", "values": {"formation_energy_eV_per_atom": -1.984, "energy_above_hull_meV_per_atom": 157, "band_gap_eV": 0.94, "gap_is_direct": false, "least_direct_gap_eV": 1.02, "density_g_per_cm3": 9.01, "volume_Å3_per_atom": 13.45, "magnetic_order": "antiferromagnetic", "kind_of_order_is_decided_in_this_method": true, "net_moment_μB_per_formula_unit": 0.0, "band_gap_with_spin_orbit_eV": 0.9, "dimensions_of_bonding": 3, "is_polar": false, "nearest_neighbours_Å": {"Pu–O": 1.85, "Co–O": 1.94, "Hg–O": 2.04}, "neighbours": {"Hg": "6 O (2 at 2.04 and 4 at 2.53 Å, the nearest two 180° apart)", "Co": "6 O (2 at 1.94 and 4 at 2.24 Å, the nearest two 180° apart) [CoO₆ octahedron, uneven bonds]", "Pu": "6 O (2 at 1.85, 2 at 2.19 and 2 at 2.27 Å, the nearest two 173° apart) [PuO₆ octahedron, uneven bonds, angles 67 to 109°]", "O1": "1 Hg at 2.04 Å and 2 Pu at 2.27 Å", "O2": "1 Co at 1.94 Å and 2 Pu at 2.19 Å", "O3": "1 Pu at 1.85 Å, 1 Co at 2.24 Å and 1 Hg at 2.53 Å"}, "shortest_distances_of_other_pairs_Å": {"Pu–Pu": 3.47, "Hg–Co": 3.62, "Co–Pu": 3.71, "Hg–Pu": 3.79}, "lowest_mixture_of_other_formulas": [{"formula": "PuO2", "space_group": "Fm-3m", "share_of_atoms": 0.5, "formation_energy_eV_per_atom": -3.613, "structure_is_from": "the Materials Project"}, {"formula": "Co3O4", "space_group": "Fd-3m", "share_of_atoms": 0.194, "formation_energy_eV_per_atom": -1.309, "structure_is_from": "the Materials Project"}, {"formula": "HgO", "space_group": "Pnma", "share_of_atoms": 0.167, "formation_energy_eV_per_atom": -0.477, "structure_is_from": "the Materials Project"}, {"formula": "O2", "share_of_atoms": 0.139}], "energy_above_that_mixture_meV_per_atom": 157}, "structure": {"cell": {"a": 6.569, "b": 6.78, "c": 7.249}, "sites": [["Hg", "2a", 0, 0, 0], ["Co", "2d", 0, 0, 0.5], ["Pu", "4l", 0, 0.5, 0.2607], ["O", "4g", 0.3099, 0, 0], ["O", "4h", 0.2955, 0, 0.5], ["O", "8n", 0, 0.2273, 0.2761]], "relaxed_in": "r²SCAN+U (U = 2.3 eV on Co and 1 eV on Pu)", "before_relaxation": {"source": "a calculated one from the Alexandria database", "space_group": "Cmmm", "cell": {"a": 6.77, "b": 6.835, "c": 7.092}, "sites": [["Hg", "2a", 0, 0, 0], ["Co", "2d", 0, 0, 0.5], ["Pu", "4l", 0, 0.5, 0.2596], ["O", "4g", 0.315, 0, 0], ["O", "4h", 0.2999, 0, 0.5], ["O", "8n", 0, 0.2203, 0.2768]]}}, "notes_on_the_results": {"notes": ["Through its 6 O, Hg shares edges with 2 Co, and corners with 8 Pu. Through its 6 O, Co shares edges with 2 Hg, and corners with 8 Pu. Through its 6 O, Pu shares edges with 2 Pu, and corners with 4 Hg and 4 Co.", "The formation energy is relative to solid Hg, Co's fitted energy, Pu's fitted energy and O₂'s fitted energy.", "An order of the f orbitals strains the crystal by up to 0.9% and shifts atoms by up to 0.08 Å, which is averaged out in the structure that is given.", "Occupations of the d and f shells' natural orbitals, out of 1 for each spin, with U = 2.3 eV on Co and 1 eV on Pu: Co, majority 1.00, 0.99 × 3, 0.97 and minority 0.99, 0.96, 0.16, 0.08, 0.07; Pu, majority 0.99, 0.97, 0.62, 0.36, 0.33, 0.21, 0.16 and minority 0.44, 0.23, 0.22, 0.15, 0.10, 0.06, 0.01. These 5f orbitals are found without spin–orbit coupling, which would mix them, so the real states are combinations of them.", "The electrons with a U may settle in several states, and this is the lowest that a search found in this cell. The orbitals with a U have less symmetry than the starting structure, and the atoms were free to follow."]}, "run_times": {"relaxation_and_ground_state": ["The learned potential PET-OMat, first guess at the structure, which DFT may not use (12 atoms): 8 s on 4 vCPUs (Intel Xeon).", "r²SCAN+U single point, 17 runs: from 32 s (12 atoms, 108 k-points, light settings) to 2.2 min (12 atoms, 60 k-points, spin-polarised) on 4 vCPUs (Intel Xeon), summing to 21 min.", "r²SCAN+U single point, 16 runs (spin-polarised): from 12 s (24 atoms, 60 k-points, light settings) to 91 s (12 atoms, 72 k-points) on 16 vCPUs, summing to 9.3 min.", "r²SCAN+U search for the lowest filling of the orbitals, 3 runs (spin-polarised, light settings): from 50 s (24 atoms, 8 k-points) to 2.2 min (12 atoms, 16 k-points) on 4 vCPUs (Intel Xeon), summing to 4.3 min.", "r²SCAN+U relaxation, 6 runs (spin-polarised): from 1.9 min (12 atoms, 108 k-points, 7 steps) to 6.8 min (24 atoms, 128 k-points, 7 steps) on 16 vCPUs (Intel Xeon), summing to 22 min.", "r²SCAN+U single point with band energies, 3 runs (24 atoms, spin-polarised): from 25 s (36 k-points, bands at 14 k-points) to 85 s (128 k-points, bands at 126 k-points) on 16 vCPUs (Intel Xeon), summing to 3.0 min.", "r²SCAN+U+SOC single point with band energies (24 atoms, 36 k-points, bands at 14 k-points): 4.4 min on 16 vCPUs (AMD EPYC).", "Together these used 12 vCPU-hours."]}}